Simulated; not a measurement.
{"material": "amorphous SiO₂/largely crystalline HfO₂ with an oxide layer of 50% Dy and 50% La, at 3.6×10¹⁴ cations/cm²", "family": "thinner and thicker dipole layers between amorphous silica and largely crystalline hafnia", "design": {"dopant": "La", "codopant": "Dy", "share": 50, "cations": 4}, "added_cations_1e14_per_cm2": {"Dy": 1.81, "La": 1.81}, "method": "Learned potentials made this structure. NEP89 quenched the two films, and PET-MAD relaxed them, and then, with every mass set to 25 u, melted the middle of the stack at 5000 K, held it at 3200 K for 4.5 ps, cooled it to 1400 K in 9 ps and then to 100 K, and relaxed it. r²SCAN in our DFT code at 500 eV (PAW, Γ point, dipole correction) then relaxed it for up to 12 steps, towards 0.12 eV/Å. Atoms tagged 0 stayed where the potentials put them, and those tagged 2 moved as one body. The undoped stacks' and crystalline oxides' values were calculated beforehand in our DFT code, with the same PAW files. A threshold shift is the vacuum step of a blank, which is the same stack with a layer of HfO₂, less this stack's. The learned potential is poor for open 4f shells, so it melted Y in place of Dy, and only the DFT relaxation tells the two apart. There Dy is trivalent, with its 4f electrons held in the core, so their levels are left out of the gap. The blank's layer has as many cations as this one. What HSE06 adds to the blank is taken from a blank with eight. No cell was tested for whether bonds still join the silica to the hafnia.", "check_against_measurements": "At this dose the method failed its check. With La, Al and Y, mean shifts from the blank were 0.165 V off, where predicting no shift gives 0.166, though the three came out in the measured order. From the stack with no layer, which wasn't the check's zero, they were 0.05 V off. The measured values were interpolated or scaled from other doses, and the other elements and quantities are unchecked at this one. Measured with Dy alone, in other stacks: about −0.25 V from a 1 nm cap, of which an unknown share reached the interface (Van Elshocht et al., Journal of Vacuum Science and Technology B 27, 209, 2009). Measured with La alone, in other stacks: −55 mV for each 10¹⁴/cm² (Suarez-Segovia et al., IEEE Electron Device Letters), and −0.35 V from a cap of unknown dose (Sato et al., VLSI Symposium 2008).", "limits": "There is no silicon channel, gate metal or fixed charge, and the layer was put at the interface by hand. The potentials have no explicit long-range electrostatics. PET-MAD's energies favour large dipoles more than r²SCAN's do, so it probably exaggerates differences between layers. The slab's free faces can set its gap. The melt's height is fixed by an assumed volume for each oxide, which the added thickness mostly repeats.", "note": "This is one small glass. Its step scatters from glass to glass by 0.6 to 1.2 V, depending on the layer, so only the mean of many is a prediction. A state's shares are as our DFT code divides it among the atoms, and another division would give other shares.", "caution": "Some of these results are doubtful; see the notes after them.", "zero_of_the_shifts": "The blank only adds HfO₂ to HfO₂, which should shift nothing, yet its vacuum step lies 0.21 ± 0.05 V from that of the stack with no layer, for an unknown cause. So the zero of these shifts is unsure by about that much, and those from the blank were mostly more negative than the measured ones.", "threshold_shift_of_all_cells_V": {"mean": -0.312, "standard_error": 0.072, "cells": 128, "mean_from_the_stack_with_no_layer": -0.099}, "r2SCAN": {"vacuum_step_hafnia_less_silica_eV": -0.339, "slab_gap_eV": 4.493, "highest_filled_state_shares": {"O": 0.95, "Si": 0.0, "Hf": 0.05, "La": 0.0, "Dy": 0.0}, "lowest_empty_state_shares": {"O": 0.46, "Si": 0.05, "Hf": 0.39, "La": 0.09, "Dy": 0.02}, "threshold_shift_V": -0.849, "largest_force_left_eV_per_angstrom": 0.079, "dopants": {"Dy": {"effective_coordination_number": 4.61, "oxygen_bond_angstrom": 2.264, "share_of_its_oxygens_on_Si": 0.7, "share_of_its_oxygens_on_Hf": 0.6}, "La": {"effective_coordination_number": 4.78, "oxygen_bond_angstrom": 2.392, "share_of_its_oxygens_on_Si": 0.91, "share_of_its_oxygens_on_Hf": 0.36}}, "Si_O_Si_bridges": 40, "oxygens_on_one_Si": 16, "O_O_bonds": 0}, "structure_from_the_learned_potentials": {"cell_angstrom": [10.5, 10.5, 28.0], "elements": "O O O O O O Si O O O O O Si Si O O Si O O Si O O Si Si O O O Si O Si Si O O O O O Si O O O Si O O Si Si Si O Si Si Si Si Si O O Si Si O O O O O Si O O Si O O O O O O O Hf O Hf Hf O Hf Hf Hf O Hf O O O O O O O Hf Hf O Hf Hf O O O O Hf O O O Hf O O O O Hf O O O O O Hf O O O Hf Hf Hf O Hf O O O Hf Hf O O O O O O O O O O Hf Hf O O O Hf O O La Dy O O O Dy La O O", "tags": "1101110100001111010000111111010101100110101000101111100111111001100000012111212122221221212121112122112121121112211121111222212211221222212111221111111111", "positions_angstrom": [[6.426, 4.1, 10.694], [7.084, 1.584, 17.224], [5.738, 10.232, 6.258], [10.298, 1.538, 17.199], [10.413, 4.312, 17.171], [4.048, 0.796, 10.795], [6.43, 6.566, 7.487], [0.904, 5.952, 11.963], [1.25, 0.537, 7.372], [0.655, 1.933, 5.251], [3.642, 8.702, 6.697], [6.142, 5.999, 9.008], [6.419, 1.62, 12.529], [3.999, 7.531, 10.622], [10.046, 1.372, 9.093], [5.755, 0.104, 12.758], [0.728, 7.141, 7.888], [2.279, 1.95, 9.385], [9.621, 7.134, 5.341], [8.644, 1.46, 8.226], [10.139, 5.967, 7.645], [3.02, 0.403, 5.579], [3.798, 1.739, 15.607], [8.982, 0.794, 13.83], [2.416, 6.672, 15.283], [6.765, 1.558, 10.954], [7.389, 6.379, 11.378], [0.222, 5.267, 13.284], [0.461, 9.756, 5.146], [4.34, 10.184, 11.961], [0.999, 1.764, 8.408], [4.757, 6.195, 11.161], [2.16, 6.698, 7.235], [0.862, 7.162, 9.48], [4.975, 2.571, 9.174], [4.944, 6.432, 6.772], [1.363, 0.512, 5.755], [7.656, 2.595, 8.847], [4.666, 5.498, 15.632], [7.773, 0.113, 8.0], [3.847, 1.423, 9.336], [8.379, 9.39, 5.829], [5.45, 2.773, 12.972], [7.14, 9.61, 6.886], [4.124, 10.233, 6.636], [3.674, 7.267, 7.408], [10.171, 6.998, 17.087], [10.28, 2.947, 6.236], [1.024, 7.278, 11.065], [7.967, 6.063, 12.87], [9.633, 8.687, 12.903], [6.443, 2.72, 9.884], [6.876, 5.569, 13.902], [0.056, 8.493, 7.292], [9.87, 8.713, 5.84], [3.971, 6.994, 15.592], [0.226, 8.892, 14.054], [10.374, 8.326, 11.524], [1.119, 3.998, 13.703], [6.937, 4.328, 17.003], [7.744, 1.805, 13.459], [9.252, 5.818, 6.289], [8.962, 2.128, 6.774], [4.799, 8.822, 11.195], [6.185, 5.674, 10.57], [9.746, 4.379, 5.645], [3.961, 7.389, 9.003], [6.796, 8.162, 7.55], [7.65, 5.815, 6.694], [4.055, 0.388, 8.13], [0.745, 3.134, 7.552], [8.72, 10.024, 12.786], [5.211, 6.682, 21.324], [3.579, 3.031, 14.637], [5.387, 0.413, 17.5], [8.694, 5.592, 17.56], [5.21, 2.798, 22.797], [6.867, 8.215, 18.688], [3.46, 4.094, 22.427], [1.476, 0.324, 17.346], [1.711, 2.798, 22.8], [6.962, 9.345, 22.425], [10.461, 0.315, 21.039], [6.96, 2.844, 20.843], [6.983, 6.792, 17.237], [5.213, 8.05, 22.795], [5.21, 10.49, 22.849], [2.251, 8.942, 16.715], [3.459, 2.843, 20.842], [0.786, 7.921, 15.659], [3.461, 9.344, 22.425], [0.131, 6.121, 14.662], [6.958, 4.094, 22.427], [10.274, 2.933, 18.674], [4.079, 7.287, 17.202], [8.622, 4.202, 19.004], [3.461, 0.316, 21.035], [8.702, 1.642, 19.164], [8.709, 6.68, 21.325], [10.464, 8.094, 20.838], [1.708, 7.111, 19.15], [5.123, 9.321, 18.786], [10.461, 9.342, 22.426], [1.639, 2.106, 19.001], [3.462, 5.567, 21.038], [8.735, 6.858, 19.186], [5.376, 1.606, 19.222], [1.71, 6.68, 21.323], [8.625, 9.391, 18.846], [3.397, 0.593, 17.951], [2.545, 7.764, 11.267], [8.711, 8.049, 22.796], [8.71, 10.491, 22.854], [6.966, 2.986, 18.705], [3.061, 4.435, 17.659], [2.224, 1.277, 15.645], [10.462, 2.842, 20.845], [8.667, 0.271, 17.332], [10.413, 8.25, 18.748], [3.599, 2.802, 18.676], [4.617, 2.475, 16.842], [5.212, 1.431, 21.324], [3.462, 8.093, 20.84], [1.71, 5.24, 22.85], [5.21, 5.24, 22.852], [5.212, 5.546, 17.696], [1.71, 1.43, 21.327], [8.712, 2.799, 22.8], [3.109, 10.331, 12.938], [5.258, 4.082, 19.049], [8.707, 5.24, 22.853], [6.959, 5.566, 21.037], [1.452, 9.668, 19.069], [6.964, 8.095, 20.839], [1.71, 8.048, 22.794], [6.963, 0.318, 21.037], [1.712, 10.489, 22.852], [3.157, 8.502, 18.681], [10.46, 4.094, 22.429], [10.356, 9.488, 16.936], [5.359, 6.799, 19.27], [4.85, 0.482, 15.45], [8.713, 1.431, 21.328], [10.458, 5.566, 21.039], [10.414, 1.404, 13.631], [1.987, 1.841, 13.097], [5.872, 3.909, 14.771], [6.872, 9.513, 16.948], [4.714, 8.009, 14.642], [8.54, 0.163, 15.253], [1.742, 4.578, 15.836], [6.586, 9.126, 14.594], [9.192, 5.004, 12.792], [8.492, 7.575, 13.355]]}, "structure_after_r2SCAN": {"cell_angstrom": [10.5, 10.5, 28.0], "elements": "O O O O O O Si O O O O O Si Si O O Si O O Si O O Si Si O O O Si O Si Si O O O O O Si O O O Si O O Si Si Si O Si Si Si Si Si O O Si Si O O O O O Si O O Si O O O O O O O Hf O Hf Hf O Hf Hf Hf O Hf O O O O O O O Hf Hf O Hf Hf O O O O Hf O O O Hf O O O O Hf O O O O O Hf O O O Hf Hf Hf O Hf O O O Hf Hf O O O O O O O O O O Hf Hf O O O Hf O O La Dy O O O Dy La O O", "tags": "1101110100001111010000111111010101100110101000101111100111111001100000012111212122221221212121112122112121121112211121111222212211221222212111221111111111", "positions_angstrom": [[6.447, 4.061, 10.697], [7.062, 1.3, 17.37], [5.738, 10.232, 6.258], [10.281, 1.242, 17.34], [10.401, 4.018, 17.28], [3.99, 0.691, 10.796], [6.43, 6.566, 7.487], [0.866, 5.822, 11.964], [1.25, 0.537, 7.372], [0.655, 1.933, 5.251], [3.642, 8.702, 6.697], [6.142, 5.999, 9.008], [6.362, 1.51, 12.575], [3.958, 7.442, 10.625], [10.048, 1.366, 9.085], [5.676, 0.007, 12.764], [0.728, 7.141, 7.888], [2.284, 1.942, 9.371], [9.621, 7.134, 5.341], [8.644, 1.46, 8.226], [10.139, 5.967, 7.645], [3.02, 0.403, 5.579], [3.772, 1.494, 15.739], [8.882, 0.619, 13.973], [2.382, 6.413, 15.419], [6.809, 1.504, 11.019], [7.326, 6.312, 11.464], [0.201, 5.12, 13.3], [0.461, 9.756, 5.146], [4.284, 10.077, 11.952], [0.999, 1.764, 8.408], [4.711, 6.094, 11.122], [2.16, 6.698, 7.235], [0.819, 7.165, 9.492], [4.984, 2.509, 9.257], [4.944, 6.432, 6.772], [1.363, 0.512, 5.755], [7.655, 2.564, 8.878], [4.648, 5.233, 15.737], [7.773, 0.113, 8.0], [3.836, 1.383, 9.366], [8.379, 9.39, 5.829], [5.406, 2.691, 12.963], [7.14, 9.61, 6.886], [4.124, 10.233, 6.636], [3.674, 7.267, 7.408], [10.199, 6.694, 17.199], [10.28, 2.947, 6.236], [0.978, 7.176, 11.095], [7.92, 5.901, 12.936], [9.576, 8.522, 13.022], [6.461, 2.658, 9.944], [6.863, 5.324, 13.96], [0.056, 8.493, 7.292], [9.87, 8.713, 5.84], [3.947, 6.726, 15.701], [0.16, 8.714, 14.185], [10.334, 8.199, 11.633], [1.106, 3.854, 13.73], [6.924, 4.047, 17.124], [7.607, 1.609, 13.631], [9.252, 5.818, 6.289], [8.962, 2.128, 6.774], [4.766, 8.725, 11.193], [6.171, 5.627, 10.572], [9.746, 4.379, 5.645], [3.961, 7.389, 9.003], [6.796, 8.162, 7.55], [7.65, 5.815, 6.694], [4.055, 0.388, 8.13], [0.745, 3.134, 7.552], [8.659, 9.866, 12.899], [5.191, 6.397, 21.453], [3.568, 2.759, 14.736], [5.363, 0.147, 17.638], [8.695, 5.305, 17.69], [5.19, 2.513, 22.926], [6.836, 7.94, 18.814], [3.44, 3.809, 22.556], [1.468, 0.04, 17.482], [1.691, 2.514, 22.928], [6.942, 9.06, 22.554], [10.441, 0.03, 21.168], [6.94, 2.559, 20.972], [6.982, 6.506, 17.389], [5.193, 7.765, 22.924], [5.19, 10.205, 22.978], [2.238, 8.67, 16.838], [3.439, 2.558, 20.971], [0.748, 7.686, 15.764], [3.441, 9.06, 22.554], [0.092, 5.954, 14.69], [6.938, 3.809, 22.556], [10.261, 2.645, 18.801], [4.078, 7.008, 17.308], [8.613, 3.918, 19.127], [3.441, 0.031, 21.164], [8.686, 1.361, 19.29], [8.689, 6.395, 21.454], [10.444, 7.81, 20.968], [1.689, 6.8, 19.278], [5.086, 9.053, 18.912], [10.441, 9.057, 22.555], [1.612, 1.81, 19.153], [3.442, 5.282, 21.167], [8.746, 6.568, 19.31], [5.356, 1.336, 19.346], [1.69, 6.395, 21.452], [8.602, 9.096, 18.964], [3.378, 0.391, 18.051], [2.508, 7.64, 11.286], [8.691, 7.764, 22.925], [8.69, 10.206, 22.983], [6.945, 2.714, 18.835], [3.0, 4.125, 17.751], [2.199, 1.029, 15.781], [10.442, 2.557, 20.974], [8.643, -0.011, 17.47], [10.402, 7.952, 18.874], [3.568, 2.531, 18.798], [4.615, 2.226, 16.953], [5.192, 1.146, 21.453], [3.442, 7.808, 20.969], [1.69, 4.955, 22.979], [5.19, 4.955, 22.981], [5.22, 5.268, 17.805], [1.69, 1.145, 21.456], [8.692, 2.515, 22.929], [3.047, 10.16, 12.924], [5.227, 3.814, 19.161], [8.687, 4.955, 22.982], [6.939, 5.281, 21.166], [1.463, 9.365, 19.187], [6.944, 7.81, 20.968], [1.69, 7.764, 22.923], [6.943, 0.033, 21.166], [1.692, 10.205, 22.981], [3.144, 8.163, 18.815], [10.44, 3.809, 22.558], [10.329, 9.2, 17.06], [5.318, 6.527, 19.386], [4.822, 0.23, 15.559], [8.693, 1.147, 21.457], [10.438, 5.282, 21.168], [10.284, 1.296, 13.789], [1.898, 1.633, 13.272], [5.853, 3.67, 14.851], [6.831, 9.232, 17.064], [4.688, 7.739, 14.742], [8.481, -0.053, 15.384], [1.684, 4.347, 15.94], [6.469, 9.005, 14.684], [9.169, 4.869, 12.79], [8.439, 7.404, 13.459]]}, "notes_on_the_results": {"known_limit": "Where our DFT code holds a lanthanide's 4f shell in the core, it uses pslibrary's PAW files with an added f projector. That projector was set by agreement with VASP, so a repeat in VASP isn't wholly independent. "}, "run_times": ["melt and quench of 2 cells with the learned potential PET-MAD, 64 runs (154 atoms): 1,974 to 5,751 s each on 4 vCPUs (AMD EPYC, Intel Xeon).", "r²SCAN relaxation in our DFT code, 128 runs (154 atoms): 101 to 719 s each on 16 vCPUs (AMD EPYC, Intel Xeon).", "HSE06 single point in our DFT code, 4 runs (154 atoms): 476 to 935 s each on 16 vCPUs (AMD EPYC, Intel Xeon)."]}